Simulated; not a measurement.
{"formula": "Re2NS2Cl11", "space_group": "C2/c", "property": "Bader charges", "method": {"name": "r²SCAN+rVV10, with Bader's analysis of the density", "program": "our DFT code", "known_error": "In our tests on over 100 crystals, our DFT code's and VASP's mean charges of an element differed by 0.01 e in the median, and by about 0.3 e at most, in perchlorates, where our DFT code's match a calculation with all the electrons."}, "notes": ["Sites are numbered by element in the order of the structure's list, and are given only where an element's atoms differ by 0.05 e or more.", "A Bader charge is not an oxidation state: in a salt it's usually smaller, and in an alloy it also counts how the atoms share the space.", "Our own script averages the atoms' charges, and gives any maximum of the density on a bond between two like atoms of a non-metal or metalloid to those atoms.", "The values leave out spin–orbit coupling.", "The remaining notes are on the crystal's structure and ground state.", "Without a U, the gap in r²SCAN+rVV10 of a compound with moments on an open d shell can be several times too narrow.", "The magnetic orders were compared without spin–orbit coupling, which is strong on Re, and can change which is lowest.", "r²SCAN+rVV10 can choose the wrong magnetic order, or give one to a crystal that really has none."], "values": {"mean_charges_e": {"Re": 1.73, "N": -1.53, "S": 1.31, "Cl": -0.41}, "charges_of_unlike_sites_e": {"Cl1": -0.45, "Cl2": -0.47, "Cl3": -0.16, "Cl4": -0.47, "Cl5": -0.48, "Cl6": -0.48}, "mean_basin_volumes_Å3": {"Re": 12.8, "N": 16.5, "S": 18.2, "Cl": 28.4}}, "structure": {"cell": {"a": 11.814, "b": 12.625, "c": 11.364, "beta": 107.19}, "sites": [["Re", "8f", 0.0993, 0.1749, 0.2161], ["N", "4e", 0, 0.7072, 0.25], ["S", "8f", 0.0782, 0.326, 0.8791], ["Cl", "4e", 0, 0.0147, 0.25], ["Cl", "8f", 0.0864, 0.2513, 0.4086], ["Cl", "8f", 0.085, 0.4847, 0.8957], ["Cl", "8f", 0.1182, 0.1015, 0.0377], ["Cl", "8f", 0.1926, 0.3282, 0.1851], ["Cl", "8f", 0.226, 0.4004, 0.6699]], "relaxed_in": "r²SCAN+rVV10", "starting_structure": "a measured one from the Crystallography Open Database"}, "ground_state": {"method": "r²SCAN+rVV10", "program": "our DFT code", "energy_above_hull_meV_per_atom": 50, "magnetic_order": "antiferromagnetic"}, "notes_on_the_results": {"notes": ["The basins leave out 3% of the cell, where the density is under 0.001 electrons per bohr³."]}, "run_times": {"this_property": ["Our DFT code, r²SCAN+rVV10 single point with Bader charges (32 atoms, 50 k-points, spin-polarised): 90 s on 16 vCPUs (AMD EPYC)."]}}